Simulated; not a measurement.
{"formula": "FePt", "space_group": "P4/mmm", "property": "dilute substitutional solute", "of": {"solute": "Mg"}, "method": {"name": "r²SCAN supercell, relaxed in a fixed cell and corrected for its strain", "program": "dft", "known_error": "In pure non-magnetic metals, plain r²SCAN missed 22 measured heats of solution by 0.13 eV on average and up to 0.5, 32 changes of volume by 0.6 Å³ and up to 3.8, with transition metals' the worst, and 18 bindings with a vacancy by 0.07 eV and up to 0.2, and all three heats at saturation were 0.3 to 0.7 eV too high; no compound was checked; no magnet was checked in this functional."}, "notes": ["One atom of Mg took the place of one of Fe or Pt in a ferromagnetic supercell of 64 atoms that repeats every 10.7 Å, and the atoms were relaxed in the fixed cell. Each of two unlike sites was calculated.", "No site between the atoms was calculated. Each relaxation kept its starting symmetry, so a lower form with less would have been missed. Zero-point motion and the entropy of vibrations are left out.", "The values leave out spin–orbit coupling.", "The remaining notes are on the crystal's structure and ground state.", "r²SCAN can give a metal moments that are too large, or that the real one lacks, and can choose the wrong order."], "structure": {"cell": {"a": 2.732, "c": 3.726}, "sites": [["Fe", "1a", 0, 0, 0], ["Pt", "1d", 0.5, 0.5, 0.5]], "relaxed_in": "r²SCAN", "starting_structure": "a measured one from the Crystallography Open Database"}, "values": {"replaces": "Fe", "heat_of_solution_from_its_element_eV": -1.3, "chemical_potential_of_the_replaced_atom_for_that_heat_from_its_element_eV": -0.43, "heat_of_solution_at_saturation_eV": 0.28, "change_of_volume_Å3_per_solute_atom": 3.1}, "ground_state": {"method": "r²SCAN", "program": "dft", "energy_above_hull_meV_per_atom": 0, "magnetic_order": "ferromagnetic"}, "notes_on_the_results": {"notes": ["Its heat of solution on Fe is −1.30 eV, counted from hcp Mg (space group P6_3/mmc), so dissolving it gives off heat. That is for the growth of the host that favours the solute most, with a chemical potential, counted from the element at 0 K, of −0.43 eV for Fe, in equilibrium with solid Fe₃Pt₅ from Alexandria. It would be −0.20 eV on Pt, in the growth that favours each. So those differences aren't site preferences. In a growth in which the host is poorest in Fe, the Mg prefers the site of Fe to that of Pt by 1.46 eV. In a growth in which the host is poorest in Pt, the Mg prefers the site of Fe to that of Pt by 0.74 eV. At saturation the heat on Fe is 0.28 eV, with chemical potentials, counted from the elements at 0 K, of −1.22 eV for Mg and −0.07 eV for Fe, in equilibrium with solid MgPt (structure by analogy). That heat depends on how stable solid MgPt really is, for which only a predicted structure was used. The higher that is, the less dissolves.", "Relaxing moves the nearest atoms: 8 Pt by under 0.01 Å on average; 4 Fe by 0.12 Å outwards on average. By the cell's stress and the host's bulk modulus, each atom of Mg would swell the crystal by 3.1 Å³, or 22% of a mean atom's volume. The Mg has next to no moment. It changes the crystal's net moment by −3.62 μB."]}, "run_times": {"this_property": ["Choice of a supercell: 3 s on 16 vCPUs (Intel Xeon).", "r²SCAN single point, 3 runs (2 atoms, 6,144 k-points, spin-polarised): 12 to 16 s each on 4 vCPUs (AMD EPYC), summing to 43 s.", "r²SCAN single point, 4 runs (64 atoms, 192 k-points, spin-polarised): 2.9 to 3.3 min each on 16 vCPUs (AMD EPYC), summing to 12 min.", "r²SCAN relaxation in a fixed cell, 4 runs (64 atoms, 16 k-points, spin-polarised): from 69 s (5 steps) to 1.7 min (7 steps) on 16 vCPUs (AMD EPYC), summing to 5.3 min.", "Together these used 4.8 vCPU-hours.", "Its runs, timed or not, include those on the perfect crystal, but not any shared ones behind its elements' energies and its competing phases."]}}